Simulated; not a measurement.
{"formula": "VCoAl2", "space_group": "P4/mmm", "property": "magnetic moments under pressure", "method": {"name": "r²SCAN, from cells of slightly less and more volume with the shape and atoms relaxed, at 0 K", "program": "dft", "known_error": "In our tests of r²SCAN on three strongly magnetic metals, the net moment's fall with pressure was within 12% of the measured one in two of them, but three times too small in YFe₂, and in 29 crystals whose d ln m/d ln V was 1 or more, another meta-GGA found no magnetic order in half, and typically differed by a factor of two in the rest."}, "notes": ["The remaining notes are on the crystal's structure and ground state.", "r²SCAN puts the magnetic metals Cr, Fe and Co too low in energy beside many of their compounds, so one that has been made can seem unstable, most of all where that element is among its competing phases."], "caution": "The crystal's structure or ground state is in some doubt; see the notes after the results.", "values": {"log_moment_slope_with_log_volume": 8.31, "hydrostatic_bulk_modulus_GPa": 159}, "structure": {"cell": {"a": 2.771, "c": 6.628}, "sites": [["V", "1a", 0, 0, 0], ["Co", "1b", 0, 0, 0.5], ["Al", "2h", 0.5, 0.5, 0.2833]], "relaxed_in": "r²SCAN", "starting_structure": "a calculated one from the Alexandria database"}, "ground_state": {"method": "r²SCAN", "program": "dft", "energy_above_hull_meV_per_atom": 33, "magnetic_order": "antiferromagnetic"}, "notes_on_the_results": {"notes": ["With 2% less and more volume (steps of 0.02 in ln V), and the shape and atoms relaxed, in the same magnetic order, the pressure changes by +3.32 and −3.04 GPa, which is a bulk modulus of 159 GPa. Each 1% of volume changes a by 0.31% and c by 0.38%.", "The integral of the spin density's size, which is 0.15 μB per atom, changes by −17.24% when squeezed and by +15.99% when stretched, so d ln m/d ln V is 8.31.", "The remaining notes are on the crystal's structure and ground state.", "DFT often gives a metal weak moments that the real one lacks, so this one's may not be real.", "In its magnetic order, a distortion strains the crystal by up to 0.3%, which is averaged out in the structure that is given."]}, "run_times": {"this_property": ["r²SCAN relaxation in a fixed cell, 6 runs (8 atoms, 900 k-points, spin-polarised): from 12 s (1 step) to 33 s (3 steps) on 16 vCPUs (AMD EPYC), summing to 2.2 min."]}}